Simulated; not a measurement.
{"formula": "Ca2BN", "space_group": "C2/m", "property": "optical response and colour of a metal", "method": {"name": "r²SCAN+rVV10", "program": "dft", "known_error": "In our tests on 21 metals, its reflectance near 633 nm missed the measured one by 4 percentage points in the median, but by 19 to 28 in copper, TiN and AuAl₂, and in an earlier test by 38 in VN."}, "notes": ["The spectrum is that of independent particles, without local fields or spin–orbit coupling. The free electrons' damping isn't calculated, but taken as 0.1 eV. The transitions between bands are smeared by 0.1 eV, and their lifetimes, which would smooth peaks and dips, are left out.", "A reflectance is a flat surface's at normal incidence, and the colour is that of its mirror reflection in daylight. They and ε are means over polarisations. The film is free-standing and has that mean ε, and the sunlight is AM1.5G. The sphere is far smaller than the wavelength, and a value for a range is a mean over photon energy.", "Local fields would change ε most for light polarised perpendicular to its layers.", "The lowest plasmon is taken as the first energy at which ε₁ rises through zero with an ε₂ under 2, or under 5 if that zero is sharp. The strongest peak of energy loss can lie far higher."], "values": {"unscreened_plasma_energy_of_free_electrons_eV": 2.87, "least_unscreened_plasma_energy_over_polarisations_eV": 1.95, "polarisation_of_plasmon_and_onset": "in the direction in which the crystal conducts best", "lowest_plasmon_eV": 2.91, "interband_onset_eV": null, "width_of_clear_window_above_plasmon_eV": 0.05, "reflectance_percent": {"450 nm": 32, "550 nm": 41, "633 nm": 45, "650 nm": 45}, "permittivity_at_633_nm": {"ε1": -1.3, "ε2": 6.8}, "interband_ε2": {"0.5 eV": 38, "0.75 eV": 16, "1 eV": 8.3, "1.25 eV": 11, "1.5 eV": 8.8, "2 eV": 6.5, "3 eV": 3.2, "5 eV": 3.0}, "plasmonic_quality_−ε1/ε2_at_633_nm": 0.19, "colour_CIELAB": {"L*": 71, "a*": -2, "b*": 12, "C*": 13}, "sunlight_absorbed_by_an_opaque_piece_percent": 52, "daylight_through_a_10_nm_film_percent": 58, "width_of_hyperbolic_range_eV": 0.0, "absorption_of_a_small_sphere_in_water_um2_per_um3": {"400 to 700 nm": 41, "700 to 1350 nm": 13}, "mean_interband_ε2_from_800_to_2500_nm": 14}, "structure": {"cell": {"a": 12.799, "b": 3.542, "c": 9.267, "beta": 131.76}, "sites": [["Ca", "4i", 0.061, 0, 0.3482], ["Ca", "4i", 0.2911, 0, 0.8847], ["B", "4i", 0.426, 0, 0.3877], ["N", "4i", 0.3749, 0, 0.1999]], "relaxed_in": "r²SCAN+rVV10", "starting_structure": "a calculated one, made by putting other elements into a structure from the Materials Project or the Crystallography Open Database and relaxing it with the learned potential PET-OMat"}, "ground_state": {"method": "r²SCAN+rVV10", "program": "dft", "energy_above_hull_meV_per_atom": 18, "magnetic_order": "none"}, "notes_on_the_results": {"notes": ["The free electrons' plasma energy is 2.87 eV (3.4 along b, 3.1 nearly perpendicular to the ab plane and 2.0 at 9° from a). The plasmon is given for light polarised in the direction in which the crystal conducts best. With the transitions between bands, the lowest plasmon lies at 2.91 eV, where that polarisation's ε₁ rises through zero and ε₂, with the free electrons' part, is 0.99.", "Up to 8 eV, the mean ε₂ of the transitions between bands has local peaks of 12 at 1.3 eV and 3.4 at 6.5 eV. For light polarised in the direction in which the crystal conducts best, the ε₂ of the transitions between bands is already over 1 at 0.3 eV, the lowest energy that is looked at, so no onset is given. It stays under 1 from the plasmon up to 2.97 eV, which is a clear window of 0.05 eV, less than the transitions are smeared by.", "At 633 nm, by axis, ε is −3.6 + 4.6i along b, −2.0 + 5.5i at 22° from a and 1.6 + 10i at 19° from c. Depending on the polarisation, the reflectance runs from 41 to 52%, a contrast of 12 points by the unrounded values.", "Between 0.5 and 5 eV, a small sphere of it in water absorbs with its most prominent peak at 2.48 eV, where its cross-section for each volume is 55 μm² per μm³ and ε is −2.3 + 2.1i for the polarisation that absorbs most. The sphere's plasmon needs ε₁ near −3.5 and a small ε₂.", "From 6.50 eV to 7.97 eV, ε₁ is negative for one polarisation and positive for another, and that is the widest of several such stretches. But to count as hyperbolic it has to be larger in size than ε₂ in both, and no such range is 0.05 eV wide. Within that stretch it comes nearest at 6.68 eV, where ε is −0.46 + 3.2i at 21° from c and 1.7 + 3.6i along b."]}, "run_times": {"this_property": ["r²SCAN+rVV10 single point with independent-particle optics (8 atoms, 384 k-points, 96-point k-mesh for the optics, 95 bands, k·p interpolation between the k-points): 19 s on 16 vCPUs (AMD EPYC)."]}}